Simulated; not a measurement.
{"title": "SiH₃CH₃(g) → SiH₃* + CH₃*, at the two atoms of one dimer (bare Ge and bare Ge) on otherwise Cl-covered Ge(001)-2×1", "sort": "dissociative adsorption", "process": "epitaxy on Ge from the vapour, or its doping, pretreatment or contamination", "equation": "SiH₃CH₃(g) → SiH₃* + CH₃*", "surface": "Cl-covered Ge(001)-2×1: rows of dimers, eight to a cell. Each dangling bond bears Cl, except at the reacting site. The site is the two atoms of one dimer (Ge and Ge), which are bare. What it costs to uncover a site isn't counted. In the equation, * marks a group on the surface.", "molecules": ["methylsilane"], "series": [{"series": "dissociative adsorption, as the cover of the other sites changes (reaction: SiH₃CH₃(g) → SiH₃* + CH₃*; crystal: Ge; face: (001)-2×1; at the two atoms of one dimer (bare Ge and bare Ge))", "what_changes": "the cover of the other sites", "here": "Cl"}, {"series": "dissociative adsorption, as the crystal changes (reaction: SiH₃CH₃(g) → SiH₃* + CH₃*; face: (001)-2×1; cover of the other sites: Cl; site: the two atoms of one dimer)", "what_changes": "the crystal", "here": "Ge, at the two atoms of one dimer (bare Ge and bare Ge)"}, {"series": "dissociative adsorption, as the reaction changes (crystal: Ge; face: (001)-2×1; cover of the other sites: Cl; at the two atoms of one dimer (bare Ge and bare Ge))", "what_changes": "the reaction", "here": "SiH₃CH₃(g) → SiH₃* + CH₃*"}], "method": {"slab": "The slab has 7 atomic layers, and was built at the bulk's r²SCAN+rVV10 lattice constants. Its lowest two layers are held, as is the underside's ending of H. The top's reconstruction and cover were chosen, and weren't tested against others. For this record DFT relaxed all but the 64 held atoms of the slab's 158 (Ge₁₁₂H₃₂Cl₁₄), in a periodic cell of 16.00 by 16.00 Å at 90° (2.56 nm²) that is 27.5 Å high.", "dft": "Plane-wave PAW DFT in our DFT code, with a cutoff of 510 eV (around which the plane waves fade out), the single k-point (0.25, 0.25), Gaussian smearing of 0.02 eV and a dipole correction. Each gas is one molecule in a box, at the same cutoff. Structures were converged on r²SCAN+rVV10's own forces, to 0.03 eV/Å unless a doubt says otherwise, by our optimiser, in which a learned potential only chooses the next point. Each energy is then a single point with a search for lower electronic states, magnetic ones included. The values in HSE06-D3(BJ), rev-vdW-DF2 and RPBE are such single points on r²SCAN+rVV10's structures, and not those methods' own minima or saddles. RPBE has no dispersion term, so can put a state that dispersion binds, as it does a large adsorbed molecule, far too high.", "search": "Paths were searched with the potential PET-MAD (PET-MAD-S 1.6, learned from r²SCAN without spin), with D3(BJ) added. From 2 choices of reacting atoms it relaxed 112 poses with the bonds half made, tried to climb from 17 of them to saddles, and drove the bonds from 26 other starts, and found 3 paths, repeats included. One of the lowest paths was then tried in DFT. Each saddle has a negative curvature in DFT, and was followed down on both sides. A lower path, or another reaction altogether, may exist. Any barrier between the gas and the path's start wasn't searched for in DFT.", "clusters": "A value “on a cluster” is the slab's in HSE06-D3(BJ), plus the named method's less HSE06-D3(BJ)'s on CH18Ge9Si, which is cut from each structure around the reacting atoms, with H on its 12 cut bonds. A gas is its own cluster. Those runs are our DFT code's, all-electron and scalar-relativistic, with the functionals in x2c-TZVPPall with added diffuse functions, and with no counterpoise correction. Whatever the cluster leaves out, such as most of a molecule's binding by dispersion, stays the hybrid's. As a test of the cut, the change from r²SCAN+rVV10 to HSE06-D3(BJ) in the barrier differs by 0.04 eV between cluster and slab, or 2% of that value.", "zero_point_terms": "They are harmonic, from the vibrations of 14 atoms at and around the reacting bonds, with all the others held. Each is for r²SCAN+rVV10's own states, and needn't suit a method whose value is between others.", "warnings": "The optimiser's points go through the program's interface for dynamics, which can warn of a trajectory's energy whenever the search jumps to an unrelated structure. A real change of electronic state at a given structure shows against its single point, and is then listed as a doubt."}, "known_errors": ["This sort of step missed our check against measurements. Against 3 measured activation energies of hydrides' and HCl's sticking on Si(001) and Ge(001), with zero-point terms added and the lowest of our mechanisms for each, r²SCAN+rVV10 was off by 0.33 eV on average (98% of their mean size), and too low in each. On the same structures the error was 0.26 eV (77%) in HSE06-D3(BJ), 0.21 eV (62%) in rev-vdW-DF2, 0.19 eV (57%) in RPBE. An apparent activation energy of sticking is only a rough measure of the saddle's energy from the gas.", "In 94 random steps of this kind, a second search with two to four times the tries found a path more than 0.1 eV lower, or one with no barrier, in 6, where barriers averaged 1.0 eV. Six slower ones hadn't ended, and neither search can find a mechanism that wasn't among its routes.", "On our structures, mostly of non-metals, VASP's single points repeated 133 of r²SCAN+rVV10's barriers to 0.008 eV on average (1% of their mean size), and 159 reaction energies to 0.012 eV (1%). A finer k-mesh moved such values by under 0.01 eV on average (under 1%), and by 0.17 eV at most.", "Energies are electronic ones, extrapolated to no smearing, with no zero-point, thermal or entropy terms and no spin–orbit coupling. They hold for this slab and coverage, and the slab's size wasn't varied for this case."], "doubts": ["Some of these results are doubtful; see the notes after them."], "reacting_bonds": {"site_and_mechanism": "SiH₃ goes to a surface Ge atom and CH₃ to the other", "bonds_to_form": ["Si159–Ge12", "C160–Ge11"], "bonds_to_break": ["Si159–C160"]}, "outcome": "One saddle was found on the path.", "values": [{"quantity": "barrier", "definition": "The energy of the saddle less that of the adsorbed complex. The path itself starts 0.48 eV above the latter, and no barrier between those two was calculated.", "eV": {"r²SCAN+rVV10": 1.67, "HSE06-D3(BJ)": 1.68, "rev-vdW-DF2": 1.73, "RPBE": 1.64, "ωB97M-V on a cluster": 1.78}, "agreement": "The slab's 3 methods with dispersion span 0.06 eV, or 4% of r²SCAN+rVV10's value.", "zero_point_term_to_add_eV": {"r²SCAN+rVV10": -0.03}}, {"quantity": "saddle's energy from the gas", "definition": "The energy of the saddle less that of the reactants apart. It's negative where the saddle lies below the gas's level.", "eV": {"r²SCAN+rVV10": 0.72, "HSE06-D3(BJ)": 0.64, "rev-vdW-DF2": 0.9, "RPBE": 1.65, "ωB97M-V on a cluster": 0.78}, "agreement": "The slab's 3 methods with dispersion agree on the sign, and span 0.26 eV, or 36% of r²SCAN+rVV10's value. RPBE, without dispersion, has the same sign as r²SCAN+rVV10.", "zero_point_term_to_add_eV": {"r²SCAN+rVV10": 0.01}}, {"quantity": "reverse barrier", "definition": "The energy of the saddle less that of the path's end.", "eV": {"r²SCAN+rVV10": 2.52, "HSE06-D3(BJ)": 2.56, "rev-vdW-DF2": 2.3, "RPBE": 2.41, "ωB97M-V on a cluster": 2.65}, "agreement": "The slab's 3 methods with dispersion span 0.26 eV, or 10% of r²SCAN+rVV10's value.", "zero_point_term_to_add_eV": {"r²SCAN+rVV10": -0.03}}, {"quantity": "adsorption energy", "definition": "The energy of the adsorbed complex less that of the reactants apart. It's negative where the gas binds, before it reacts. Only places near the reacting sites were searched.", "eV": {"r²SCAN+rVV10": -0.94, "HSE06-D3(BJ)": -1.04, "rev-vdW-DF2": -0.82, "RPBE": 0.02, "ωB97M-V on a cluster": -0.99}, "agreement": "The slab's 3 methods with dispersion agree on the sign, and span 0.22 eV, or 23% of r²SCAN+rVV10's value.", "zero_point_term_to_add_eV": {"r²SCAN+rVV10": 0.04}}, {"quantity": "reaction energy", "definition": "The energy of the path's end less that of the reactants apart. It's negative where the step releases energy. The product is the minimum in which this path ends, and may not be the lowest.", "eV": {"r²SCAN+rVV10": -1.79, "HSE06-D3(BJ)": -1.92, "rev-vdW-DF2": -1.4, "RPBE": -0.76, "ωB97M-V on a cluster": -1.87}, "agreement": "The slab's 3 methods with dispersion agree on the sign, and span 0.52 eV, or 29% of r²SCAN+rVV10's value. RPBE, without dispersion, has the same sign as r²SCAN+rVV10.", "zero_point_term_to_add_eV": {"r²SCAN+rVV10": 0.04}}], "rate_constants": {"about": "log₁₀ of rates in s⁻¹ over one saddle at one site, by harmonic transition-state theory. Each takes its method's energies, and r²SCAN+rVV10's quantum vibrations of the atoms that the zero-point terms cover, with those under 50 cm⁻¹ raised to that. The spread is that of the methods with dispersion. It isn't the whole error, since tunnelling, other paths, anharmonic motion and the other atoms' entropy are left out. None is given where a barrier is too low for the theory, or from a molecule that the method binds by under 3kT. They haven't been checked against measurements, and aren't rates of growth or etching.", "tables": [{"of": "From the gas over the saddle. It's for a free site and an ideal gas at 1 Torr, and holds while adsorbed molecules mostly desorb again. None is given where they would mostly fill the site.", "rates": [{"celsius": 300, "log10_per_second": {"r²SCAN+rVV10": -5.7, "HSE06-D3(BJ)": -5.0, "rev-vdW-DF2": -7.2, "RPBE": -13.9, "ωB97M-V on a cluster": -6.2}, "spread_in_decades": 2.2}, {"celsius": 400, "log10_per_second": {"r²SCAN+rVV10": -4.7, "HSE06-D3(BJ)": -4.0, "rev-vdW-DF2": -6.0, "RPBE": -11.6, "ωB97M-V on a cluster": -5.1}, "spread_in_decades": 2.0}, {"celsius": 500, "log10_per_second": {"r²SCAN+rVV10": -3.9, "HSE06-D3(BJ)": -3.3, "rev-vdW-DF2": -5.0, "RPBE": -9.9, "ωB97M-V on a cluster": -4.3}, "spread_in_decades": 1.7}]}, {"of": "From the adsorbed complex over the saddle. The molecule can desorb instead, so this doesn't rank gases by how readily they react.", "rates": [{"celsius": 300, "log10_per_second": {"r²SCAN+rVV10": -2.5, "HSE06-D3(BJ)": -2.6, "rev-vdW-DF2": -3.0, "RPBE": null, "ωB97M-V on a cluster": -3.5}, "spread_in_decades": 1.0}, {"celsius": 400, "log10_per_second": {"r²SCAN+rVV10": -0.3, "HSE06-D3(BJ)": -0.5, "rev-vdW-DF2": -0.8, "RPBE": null, "ωB97M-V on a cluster": -1.2}, "spread_in_decades": 0.9}, {"celsius": 500, "log10_per_second": {"r²SCAN+rVV10": 1.3, "HSE06-D3(BJ)": 1.2, "rev-vdW-DF2": 0.9, "RPBE": null, "ωB97M-V on a cluster": 0.5}, "spread_in_decades": 0.8}]}, {"of": "Backwards from the path's end over the saddle.", "rates": [{"celsius": 300, "log10_per_second": {"r²SCAN+rVV10": -9.6, "HSE06-D3(BJ)": -10.0, "rev-vdW-DF2": -7.7, "RPBE": -8.6, "ωB97M-V on a cluster": -10.8}, "spread_in_decades": 3.1}, {"celsius": 400, "log10_per_second": {"r²SCAN+rVV10": -6.3, "HSE06-D3(BJ)": -6.7, "rev-vdW-DF2": -4.7, "RPBE": -5.5, "ωB97M-V on a cluster": -7.3}, "spread_in_decades": 2.6}, {"celsius": 500, "log10_per_second": {"r²SCAN+rVV10": -3.9, "HSE06-D3(BJ)": -4.2, "rev-vdW-DF2": -2.5, "RPBE": -3.2, "ωB97M-V on a cluster": -4.8}, "spread_in_decades": 2.3}]}]}, "states": {"about": "All of these are r²SCAN+rVV10's, unless a key names another method. An atom's number is its place in the cell, and a bonded neighbour is any atom within about 1.3 times the sum of the covalent radii, which at a saddle can be a mere contact. Energies count from the surface before the step, with any arriving gas far away. An imaginary wavenumber is from DFT's curvature along a direction that the optimiser's model gave, so its size is a lower limit. Stiff vibrations are the harmonic ones above 1300 cm⁻¹, of the atoms around the reacting bonds alone. Bader's charges are left out where their basins were doubtful, and on a slab with covalent bonds between like atoms, where their signs can mislead. Löwdin's are on another scale, and are too positive by the electrons that their orbitals miss, as their mean shows. A slab's gap and edges are those of the whole thin slab at its k-points, surface states and underside included, so they aren't the material's own. Those points omit Γ, so they can overstate even the slab's gap, and serve only to compare states. Where a molecule has no bound empty level, its LUMO is a state of its box. The dipole is the whole cell's, and is positive where its positive end is on top.", "in_order": [{"state": "the surface before the step", "is": "a minimum", "bonded_neighbours_Å": {"Ge11": "Ge23 2.43, Ge27 2.44, Ge12 2.53", "Ge12": "Ge11 2.53, Ge28 2.53, Ge24 2.53"}, "loewdin_charges_e": {"Ge11": 0.26, "Ge12": 0.01, "mean of all atoms": 0.03}, "gap_eV": {"r²SCAN+rVV10": 1.1, "HSE06-D3(BJ)": 1.51}, "band_edges_from_the_vacuum_eV": {"r²SCAN+rVV10": {"highest_filled": -6.46, "lowest_empty": -5.36}, "HSE06-D3(BJ)": {"highest_filled": -6.7, "lowest_empty": -5.19}}, "dipole_e_Å": -1.9}, {"state": "the arriving gas", "is": "a molecule of SiCH₆", "lengths_Å": {"Si159–C160": 1.87}, "stiff_vibrations_per_cm": [1457, 1458, 2216, 2217, 2221, 3039, 3117, 3118], "bonded_neighbours_Å": {"Si159": "H166 1.48, H165 1.48, H164 1.48, C160 1.87", "C160": "H162 1.09, H163 1.09, H161 1.09, Si159 1.87"}, "loewdin_charges_e": {"Si159": 0.74, "C160": -0.77, "mean of all atoms": 0.04}, "homo_lumo_gap_eV": {"r²SCAN+rVV10": 8.06, "HSE06-D3(BJ)": 8.33}}, {"state": "the adsorbed complex", "is": "a minimum off the path, the lowest that was found with the gas whole, which may lie at another site", "energy_eV": -0.94, "lengths_Å": {"Si159–C160": 1.85, "H166–Ge11": 1.71, "Si159–Cl154": 2.78}, "stiff_vibrations_per_cm": [1440, 1443, 1647, 2245, 2270, 3036, 3123, 3134], "bonded_neighbours_Å": {"Ge11": "H166 1.71, Ge23 2.45, Ge27 2.45, Ge12 2.59", "Cl154": "Ge10 2.22", "Si159": "H165 1.48, H164 1.48, H166 1.65, C160 1.85", "C160": "H163 1.09, H161 1.09, H162 1.09, Si159 1.85", "H166": "Si159 1.65, Ge11 1.71"}, "loewdin_charges_e": {"Ge11": 0.19, "Cl154": -0.18, "Si159": 0.85, "C160": -0.74, "H166": -0.09, "mean of all atoms": 0.03}, "gap_eV": {"r²SCAN+rVV10": 1.7, "HSE06-D3(BJ)": 2.09}, "dipole_e_Å": -1.43, "other_bonds_since_the_reactants": "Ge11–H166 formed"}, {"state": "the path's start", "is": "a minimum", "energy_eV": -0.47, "lengths_Å": {"Si159–Ge12": 5.59, "C160–Ge11": 2.68, "Si159–C160": 1.9}}, {"state": "the saddle", "is": "a saddle", "energy_eV": 0.72, "lengths_Å": {"Si159–Ge12": 2.7, "C160–Ge11": 2.16, "Si159–C160": 2.17}, "angles_deg": {"C160–Si159–Ge12": 109, "Si159–C160–Ge11": 79}, "imaginary_wavenumber_per_cm": 247, "stiff_vibrations_per_cm": [1379, 1450, 2112, 2162, 2187, 2804, 3064, 3154], "bonded_neighbours_Å": {"Ge11": "C160 2.16, Ge27 2.45, Ge23 2.45, Ge12 2.65, Si159 2.74", "Ge12": "Ge24 2.49, Ge28 2.49, Ge11 2.65, Si159 2.70", "Si159": "H166 1.49, H165 1.49, H164 1.49, C160 2.17, Ge12 2.70, Ge11 2.74", "C160": "H163 1.09, H161 1.09, H162 1.12, Ge11 2.16, Si159 2.17"}, "loewdin_charges_e": {"Ge11": 0.25, "Ge12": -0.06, "Si159": 0.71, "C160": -0.68, "mean of all atoms": 0.03}, "gap_eV": {"r²SCAN+rVV10": 1.7, "HSE06-D3(BJ)": 2.09}, "dipole_e_Å": -1.53}, {"state": "the path's end", "is": "a minimum", "energy_eV": -1.79, "lengths_Å": {"Si159–Ge12": 2.39, "C160–Ge11": 1.96, "Si159–C160": 3.88}, "stiff_vibrations_per_cm": [1440, 1447, 2231, 2248, 2267, 3039, 3132, 3140], "bonded_neighbours_Å": {"Ge11": "C160 1.96, Ge23 2.45, Ge27 2.45, Ge12 2.51", "Ge12": "Si159 2.39, Ge28 2.45, Ge24 2.46, Ge11 2.51", "Si159": "H164 1.48, H165 1.48, H166 1.48, Ge12 2.39", "C160": "H163 1.09, H162 1.09, H161 1.09, Ge11 1.96"}, "loewdin_charges_e": {"Ge11": 0.32, "Ge12": -0.03, "Si159": 0.47, "C160": -0.66, "mean of all atoms": 0.03}, "gap_eV": {"r²SCAN+rVV10": 1.75, "HSE06-D3(BJ)": 2.15}, "dipole_e_Å": -1.67}]}, "structures": {"about": "Positions in Å of the reacting groups and the atoms that hold them, with the vacuum along +z. The slab is periodic in its plane, so two bonded atoms may be printed a cell apart. The minima and saddles are r²SCAN+rVV10's.", "the path's start": "Ge11 9.04 8.00 15.12; Ge12 11.51 8.00 15.84; Ge23 8.10 6.01 14.05; Ge24 11.89 6.16 14.14; Ge27 8.09 10.00 14.06; Ge28 11.89 9.84 14.14; Si159 7.08 7.81 19.25; C160 7.83 7.99 17.50; H161 8.41 7.07 17.35; H162 7.00 8.08 16.81; H163 8.46 8.89 17.52; H164 6.25 6.59 19.28; H165 8.20 7.70 20.21; H166 6.27 9.02 19.54", "the saddle": "Ge11 8.88 8.00 15.29; Ge12 11.50 8.00 15.68; Ge23 8.11 6.02 14.06; Ge24 11.88 6.10 14.11; Ge27 8.10 9.98 14.07; Ge28 11.88 9.90 14.11; Si159 9.89 7.89 17.84; C160 7.83 8.00 17.17; H161 7.14 7.19 16.96; H162 7.98 7.83 18.27; H163 7.34 8.98 17.15; H164 9.94 7.76 19.33; H165 9.98 6.47 17.40; H166 10.01 9.35 17.63", "the path's end": "Ge11 8.74 8.00 15.43; Ge12 11.25 8.02 15.46; Ge23 8.11 6.05 14.08; Ge24 11.89 6.06 14.11; Ge27 8.11 9.95 14.08; Ge28 11.88 9.95 14.08; Si159 11.85 8.18 17.77; C160 8.00 8.00 17.24; H161 6.92 7.99 17.19; H162 8.34 7.10 17.76; H163 8.34 8.89 17.76; H164 13.22 8.72 17.92; H165 11.71 6.84 18.37; H166 10.85 9.11 18.34"}, "notes_on_the_results": {"doubts": ["The path's start lies 0.48 eV above the adsorbed complex. No path up to it was converged, so a higher saddle may lie there. Or a much easier way may start from that complex."]}, "run_times": ["relaxations with the learned potential PET-MAD and D3(BJ) (158 atoms): 47 s on 8 vCPUs (AMD EPYC).", "r²SCAN+rVV10 relaxation in our DFT code, with the learned potential PET-MAD choosing the steps, 6 runs (158 to 166 atoms): 113 to 418 s each on 16 vCPUs (AMD EPYC, Intel Xeon).", "r²SCAN+rVV10 single point in our DFT code, with a search for lower electronic states, 9 runs (158 to 166 atoms): 208 to 590 s each on 16 vCPUs (AMD EPYC, AMD EPYC 9755, Intel Xeon).", "search for the step's paths with the learned potential PET-MAD and D3(BJ) (166 atoms): 7,277 s on 16 vCPUs (AMD EPYC).", "r²SCAN+rVV10 relaxation of a molecule in our DFT code, with the learned potential PET-MAD choosing the steps (8 atoms): 19 s on 8 vCPUs (AMD EPYC).", "r²SCAN+rVV10 single point of a molecule in our DFT code, with a search for lower electronic states (8 atoms): 18 s on 8 vCPUs (AMD EPYC).", "r²SCAN+rVV10 search for saddles and their ends in our DFT code, with the learned potential PET-MAD choosing the steps (166 atoms): 3,459 s on 16 vCPUs (Intel Xeon).", "rev-vdW-DF2 single point of a molecule in our DFT code, with a search for lower electronic states (8 atoms): 14 s on 8 vCPUs (AMD EPYC).", "RPBE single point of a molecule in our DFT code, with a search for lower electronic states (8 atoms): 9 s on 8 vCPUs (AMD EPYC).", "HSE06-D3(BJ) single point of a molecule in our DFT code, with a search for lower electronic states (8 atoms): 14 s on 8 vCPUs (AMD EPYC).", "rev-vdW-DF2 single point in our DFT code, with a search for lower electronic states (158 atoms): 143 s on 16 vCPUs (AMD EPYC).", "RPBE single point in our DFT code, with a search for lower electronic states (158 atoms): 155 s on 16 vCPUs (AMD EPYC).", "HSE06-D3(BJ) single point in our DFT code, with a search for lower electronic states (158 atoms): 40 s on one H200.", "rev-vdW-DF2 single points on 3 structures in our DFT code, with a search for lower electronic states (166 atoms): 1,302 s on 16 vCPUs (Intel Xeon).", "RPBE single points on 3 structures in our DFT code, with a search for lower electronic states (166 atoms): 588 s on 16 vCPUs (AMD EPYC).", "HSE06-D3(BJ) single points on 3 structures in our DFT code, with a search for lower electronic states (166 atoms): 140 s on one H100.", "r²SCAN+rVV10 force constants by finite differences in our DFT code, 4 runs (158 to 166 atoms): 837 to 4,380 s each on 16 vCPUs (AMD EPYC, Intel Xeon, Intel Xeon 6975P-C).", "r²SCAN+rVV10 force constants by finite differences in our DFT code (8 atoms): 98 s on 8 vCPUs (AMD EPYC).", "single points of a molecule or a capped cluster in HSE06-D3(BJ), ωB97M-V, r²SCAN+rVV10, in a triple-zeta basis, in our DFT code, 2 runs (8 to 21 atoms): 5 to 35 s each on 8 vCPUs (AMD EPYC).", "single points of a molecule or a capped cluster in HSE06-D3(BJ), ωB97M-V, r²SCAN+rVV10, in a triple-zeta basis, in our DFT code, 3 runs (29 atoms): 53 to 103 s each on 16 vCPUs (Intel Xeon, Intel Xeon 6975P-C)."]}